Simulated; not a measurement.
{"formula": "CuNiMnSe3", "space_group": "P2_1/m", "property": "electric field gradients and quadrupole couplings", "method": {"name": "r²SCAN+rVV10", "program": "our DFT code", "known_error": "In our tests on 74 crystals, none a known magnet or with a U, 83 quadrupole couplings lay typically 10% from the measured ones, but small ones can be far off, and in four salts with nearly degenerate d orbitals Fe's Mössbauer splittings were mostly 1.6 to 3 times too large."}, "notes": ["The gradients are for atoms at rest. Vzz is the tensor's principal value of largest size. A coupling is the size of eQVzz/h, for the isotope's tabulated quadrupole moment Q (Stone, IAEA, INDC(NDS)-0833, 2021). A site's number counts its element's sites in the structure's order.", "The gradient at Ni is less sure than the known error says. In our repeats of gradients over 0.3 × 10²¹ V/m² that passed our other checks, our DFT code's and VASP's sizes differed by over a quarter at 17 of 48 sites of Ni and 12 of 44 of Ir, against 4% of all others.", "The gradients are those of the magnetic state, whose order, uneven filling of the orbitals or slight distortion can give a site a gradient or an asymmetry that the structure's symmetry forbids. Where it makes a site's atoms differ, the largest is given. An NQR line leaves out the hyperfine field of that order, which would split it.", "The remaining notes are on the crystal's structure and ground state.", "Without a U, r²SCAN+rVV10 can turn an insulating sulfide or selenide with moments into a metal, as r²SCAN did GaV₄S₈ in our tests, though most such metals had no gap in HSE06 either.", "r²SCAN+rVV10 can give a metal moments that are too large, or that the real one lacks, and can choose the wrong order."], "caution": "Some of these results are doubtful; see the notes after them.", "structure": {"cell": {"a": 6.804, "b": 3.586, "c": 9.629, "beta": 102.07}, "sites": [["Cu", "2e", 0.0945, 0.25, 0.0827], ["Ni", "2e", 0.5561, 0.25, 0.424], ["Mn", "2e", 0.7216, 0.25, 0.7041], ["Se", "2e", 0.0771, 0.25, 0.8272], ["Se", "2e", 0.2267, 0.25, 0.4897], ["Se", "2e", 0.4533, 0.25, 0.1787]], "relaxed_in": "r²SCAN+rVV10", "starting_structure": "a calculated one from the Open Quantum Materials Database"}, "values": {"sites": {"Cu": {"Vzz_1e21_V_per_m2": 1.49, "asymmetry": 0.42, "Vzz_axis": "at 49° to its shortest bond (to Se)", "isotope": "63Cu", "quadrupole_coupling_size_MHz": 7.9, "highest_NQR_line_MHz": 4.06}, "Ni": {"Vzz_1e21_V_per_m2": 1.82, "asymmetry": 0.6, "isotope": "61Ni", "quadrupole_coupling_size_MHz": 7.11, "highest_NQR_line_MHz": 3.76}, "Mn": {"Vzz_1e21_V_per_m2": -2.21, "asymmetry": 0.33, "isotope": "55Mn", "quadrupole_coupling_size_MHz": 17.7, "highest_NQR_line_MHz": 5.19}, "Se1": {"Vzz_1e21_V_per_m2": 8.04, "asymmetry": 0.31}, "Se2": {"Vzz_1e21_V_per_m2": -7.57, "asymmetry": 0.21}, "Se3": {"Vzz_1e21_V_per_m2": -5.01, "asymmetry": 0.52}}}, "ground_state": {"method": "r²SCAN+rVV10", "program": "our DFT code", "energy_above_hull_meV_per_atom": 101, "magnetic_order": "ferrimagnetic"}, "notes_on_the_results": {"notes": ["At Cu, a coarser mesh of k-points changes the gradient by 6%.", "By Löwdin's projections, Cu's d orbitals hold 9.70 electrons, and dxy + dx²−y² − (dxz + dyz)/2 − dz² is +0.05, with z along the axis of Vzz. These counts move charge from anions to cations, so they compare only between sites with like neighbours, and to about 0.03 electron. A positive imbalance makes Vzz more positive, but uneven p orbitals, which aren't counted, often outweigh it.", "At Ni, Mn, Se1, Se2 and Se3, a coarser mesh of k-points may change the gradient by up to a quarter, or by 0.04 × 10²¹ V/m² where it is small."]}, "run_times": {"this_property": ["Our DFT code, r²SCAN+rVV10 single point with electric field gradients, 2 runs (12 atoms, spin-polarised): 58 s (392 k-points) and 87 s (840 k-points) on 16 vCPUs (AMD EPYC).", "Our DFT code, r²SCAN+rVV10 single point (12 atoms, 400 k-points, spin-polarised): 73 s on 16 vCPUs (AMD EPYC).", "Together these used 58 vCPU-minutes."]}}